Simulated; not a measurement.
{"formula": "YIr3B4", "space_group": "P6_3/m", "property": "relaxed structure and formation energy", "method": {"name": "r²SCAN", "program": "our DFT code", "known_error": "On alloys and other crystals with few anions or none in our tests, it missed measured formation enthalpies by 0.05 eV per atom and volumes by 1.5% on average. Its competing phases and elements may have used any of our builds. Put on one zero, their energies agreed within 0.13 meV per atom in nine of ten, but about one magnetic run in fifty ended in another state."}, "notes": ["A learned potential took the relaxation's first steps, and DFT finished it. No distortion of lower symmetry was looked for, except any that an order of spins or orbitals brings, so the crystal may be unstable against one.", "The values with spin–orbit coupling rest on a further run, with no atom moved. All the others leave it out. In our tests on six compounds, our DFT code and VASP differed by 0.01 eV per atom on average in the coupling's effect on the formation energy.", "The hull is built from a list of measured and predicted phases of these elements, in the same method. Most of those were relaxed by a learned potential and then loosely by DFT, which in a few left the potential's cell as it was.", "In our tests the cohesive energies of 22 transition metals missed by 0.4 eV per atom on average, and a compound carries its elements' errors in proportion.", "The states at the Fermi level are averaged over about 0.1 eV.", "A label such as B1 counts that element's sites, in the structure's order.", "The formation energy is relative to hcp Y (ferromagnetic in r²SCAN, unlike the real metal; the moments lower that metal by about 40 meV per Y atom), fcc Ir and α-rhombohedral B.", "Our list of phases has no other structure of this formula, so none was compared."], "values": {"formation_energy_eV_per_atom": -0.554, "energy_above_hull_meV_per_atom": 90, "cohesive_energy_eV_per_atom": 6.84, "band_gap_eV": 0.0, "states_at_fermi_level_per_eV_per_atom": 0.11, "unenhanced_sommerfeld_coefficient_mJ_per_K2_per_mol_of_atoms": 0.26, "density_g_per_cm3": 13.0, "volume_Å3_per_atom": 11.32, "magnetic_order": "none", "formation_energy_with_spin_orbit_eV_per_atom": -0.541, "band_gap_with_spin_orbit_eV": 0.0, "states_at_fermi_level_with_spin_orbit_per_eV_per_atom": 0.1, "dimensions_of_bonding": 3, "is_polar": false, "nearest_neighbours_Å": {"B–B": 1.76, "Ir–B": 2.18, "Y–B": 2.63}, "neighbours": {"Y": "9 B (3 at 2.63 and 6 at 2.66 Å) and 9 Ir (6 at 2.96 and 3 at 3.14 Å)", "Ir": "6 B at 2.18 to 2.45 Å, 4 Ir at 2.89 Å and 3 Y (2 at 2.96 and 1 at 3.14 Å)", "B1": "2 B at 1.76 Å (180° apart) and 6 Ir at 2.45 Å", "B2": "4 Ir (2 at 2.18, 1 at 2.19 and 1 at 2.23 Å), 2 B at 2.25 Å and 3 Y (1 at 2.63 and 2 at 2.66 Å)"}, "shortest_distances_of_other_pairs_Å": {"Y–Y": 3.53}, "lowest_mixture_of_other_formulas": [{"formula": "YIr4B4", "space_group": "P4_2/n", "share_of_atoms": 0.75, "formation_energy_eV_per_atom": -0.625, "structure_is_from": "the Materials Project"}, {"formula": "YIrB4", "space_group": "I4/mmm", "share_of_atoms": 0.25, "formation_energy_eV_per_atom": -0.705, "structure_is_by_analogy": true}], "energy_above_that_mixture_meV_per_atom": 90}, "structure": {"cell": {"a": 7.7, "c": 3.527}, "sites": [["Y", "2c", "1/3", "2/3", 0.25], ["Ir", "6h", 0.3256, 0.0712, 0.25], ["B", "2b", 0, 0, 0], ["B", "6h", 0.4455, 0.3952, 0.25]], "relaxed_in": "r²SCAN", "before_relaxation": {"source": "a guess, made by putting other elements into another crystal's structure, and relaxing or resizing it with learned potentials", "space_group": "P6_3/m", "cell": {"a": 7.7, "c": 3.53}, "sites": [["Y", "2c", "1/3", "2/3", 0.25], ["Ir", "6h", 0.3275, 0.0725, 0.25], ["B", "2b", 0, 0, 0], ["B", "6h", 0.4446, 0.3946, 0.25]]}}, "notes_on_the_results": {"notes": ["The relaxed crystal is itself among the listed phases, one built by analogy with a form of ScIr₃B₄.", "No lower state came from starting with parallel spins.", "Its electrons could fill whole bands, but these overlap the next by at least 0.79 eV."]}, "run_times": {"relaxation_and_ground_state": ["The learned potential PET-MAD, first guess at the structure, which DFT may not use (16 atoms): 11 s on 4 vCPUs (AMD EPYC).", "Our DFT code, r²SCAN single point, 2 runs (16 atoms): 15 s (250 k-points, light settings) and 17 s (63 k-points, spin-polarised) on 4 vCPUs (Intel Xeon).", "Our DFT code, r²SCAN single point, 3 runs (16 atoms): from 6 s (250 k-points, spin-polarised, light settings) to 8 s (686 k-points) on 16 vCPUs, summing to 21 s.", "Our DFT code, r²SCAN relaxation (16 atoms, 275 k-points, 6 steps): 8 s on 16 vCPUs (AMD EPYC).", "Our DFT code, r²SCAN single point with band energies (16 atoms, 275 k-points, bands at 166 k-points): 13 s on 16 vCPUs (AMD EPYC).", "Our DFT code, r²SCAN single point with density of states (16 atoms, 128 k-points, 1,024-point k-mesh for the density of states): 8 s on 16 vCPUs (AMD EPYC).", "Our DFT code, r²SCAN+SOC single point with density of states (16 atoms, 128 k-points, 1,024-point k-mesh for the density of states): 20 s on 16 vCPUs (AMD EPYC).", "Together these used 22 vCPU-minutes."]}}